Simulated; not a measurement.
{"formula": "NaLiScCl5", "space_group": "C2/c", "property": "spin–orbit splittings at the band edges", "method": {"name": "r²SCAN with spin–orbit coupling", "program": "dft", "known_error": "In our tests on 11 semiconductors with no atom heavier than tellurium, r²SCAN's split-off energies were typically 5% under the measured ones (in Carrier and Wei, arXiv:cond-mat/0403409), while its gaps are usually too narrow, and its spin splittings have had only one test against measurement (Sakano et al., arXiv:1205.3005)."}, "notes": ["The bands, and so the gap, were made self-consistent with spin–orbit coupling, with no atom moved.", "The crystal has an inversion, which with time reversal keeps every level twofold, so no band's spins are split.", "The remaining notes are on the crystal's structure and ground state.", "The gap of a halide in r²SCAN+rVV10 is typically 25 to 35% too narrow, by our tests."], "values": {"r²SCAN_gap_without_the_coupling_eV": 4.14, "r²SCAN_gap_with_the_coupling_eV": 4.13, "valence_top_at": "Γ", "conduction_bottom_at": "Γ", "valence_spin_splitting_meV": 0, "valence_spin_splitting_coefficient_α_eV_Å": 0, "conduction_spin_splitting_meV": 0, "conduction_spin_splitting_coefficient_α_eV_Å": 0}, "structure": {"cell": {"a": 7.798, "b": 11.463, "c": 9.161, "beta": 111.29}, "sites": [["Na", "4e", 0, 0.3824, 0.25], ["Li", "4e", 0, 0.6966, 0.25], ["Sc", "4a", 0, 0, 0], ["Cl", "4e", 0, 0.092, 0.25], ["Cl", "8f", 0.1433, 0.1833, 0.6283], ["Cl", "8f", 0.1839, 0.4265, 0.9512]], "relaxed_in": "r²SCAN+rVV10", "starting_structure": "a calculated one from the Alexandria database"}, "ground_state": {"method": "r²SCAN+rVV10", "program": "dft", "energy_above_hull_meV_per_atom": 38, "magnetic_order": "none"}, "notes_on_the_results": {"notes": ["Without the coupling, neither edge is a threefold level that lies clear of the other bands, so no split-off energy is given."]}, "run_times": {"this_property": ["r²SCAN single point (16 atoms, 24 k-points): 13 s on 4 vCPUs (Intel Xeon).", "r²SCAN single point (16 atoms, 96 k-points): 10 s on 16 vCPUs (Intel Xeon).", "r²SCAN single point with band energies (16 atoms, 24 k-points, bands at 76 k-points): 17 s on 16 vCPUs (Intel Xeon).", "r²SCAN single point with band energies (16 atoms, 24 k-points, bands at 5 k-points): 11 s on 4 vCPUs (Intel Xeon).", "r²SCAN+SOC single point with band energies (16 atoms, 24 k-points, with a search for the band edges over many further k-points): 19 s on 16 vCPUs (Intel Xeon).", "Together these used 14 vCPU-minutes."]}}